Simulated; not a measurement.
{"formula": "V5Ga4", "space_group": "I4/mmm", "property": "electric field gradients and quadrupole couplings", "method": {"name": "r²SCAN", "program": "dft", "known_error": "In our tests on 74 crystals, none a known magnet or with a U, 83 quadrupole couplings lay typically 10% from the measured ones, but small ones can be far off, and in four salts with nearly degenerate d orbitals Fe's Mössbauer splittings were mostly 1.6 to 3 times too large."}, "notes": ["The gradients are for atoms at rest. Vzz is the tensor's principal value of largest size. A coupling is the size of eQVzz/h, for the isotope's tabulated quadrupole moment Q (Stone, IAEA, INDC(NDS)-0833, 2021). A site's number counts its element's sites in the structure's order.", "The gradients are those of the magnetic state, whose order, uneven filling of the orbitals or slight distortion can give a site a gradient or an asymmetry that the structure's symmetry forbids. Where it makes a site's atoms differ, the largest is given. An NQR line leaves out the hyperfine field of that order, which would split it."], "caution": "Some of these results are doubtful; see the notes after them.", "structure": {"cell": {"a": 8.601, "c": 3.411}, "sites": [["V", "2a", 0, 0, 0], ["V", "8h", 0.3278, 0.3278, 0], ["Ga", "8i", 0.3177, 0, 0]], "relaxed_in": "r²SCAN", "starting_structure": "a calculated one from the Alexandria database"}, "values": {"sites": {"V1": {"Vzz_1e21_V_per_m2": -3.27, "asymmetry": 0.0, "isotope": "51V", "quadrupole_coupling_size_MHz": 4.11, "highest_NQR_line_MHz": 0.881}, "V2": {"Vzz_1e21_V_per_m2": -3.22, "asymmetry": 0.81, "isotope": "51V", "quadrupole_coupling_size_MHz": 4.05, "highest_NQR_line_MHz": 0.807}, "Ga": {"Vzz_1e21_V_per_m2": -6.72, "asymmetry": 0.58, "Vzz_axis": "at right angles to c (towards a neighbouring V)", "isotope": "69Ga", "quadrupole_coupling_size_MHz": 27.8, "highest_NQR_line_MHz": 14.7}}}, "ground_state": {"method": "r²SCAN", "program": "dft", "energy_above_hull_meV_per_atom": 105, "magnetic_order": "antiferromagnetic", "kind_of_order_is_decided_in_this_method": false}, "notes_on_the_results": {"notes": ["By Löwdin's projections, Ga's p orbital along the axis of Vzz holds 0.92 electrons, and the two across it 0.75 each on average. These counts move charge from anions to cations, so they compare only between sites with like neighbours, and to about 0.03 electron. In our tests an imbalance of under 0.2 electron followed the gradient poorly.", "At V1 and V2, a coarser mesh of k-points may change the gradient by up to a quarter, or by 0.04 × 10²¹ V/m² where it is small.", "Where the asymmetry is near 1, Vzz's sign and axis say little.", "The remaining notes are on the crystal's structure and ground state.", "Another structure of this formula, one built by analogy with a form of Nb₅Ga₄, in space group P6_3/mcm, lies 62 meV per atom below the crystal.", "The magnetic order is undecided, since the lowest states are too close to rank with confidence. DFT often gives a metal weak moments that the real one lacks, so this one's may not be real."]}, "run_times": {"this_property": ["r²SCAN single point with electric field gradients, 2 runs (18 atoms, spin-polarised): 2.6 min (320 k-points) and 4.4 min (792 k-points) on 16 vCPUs (Intel Xeon).", "r²SCAN single point (18 atoms, 320 k-points, spin-polarised): 97 s on 16 vCPUs (Intel Xeon).", "Together these used 2.3 vCPU-hours."]}}